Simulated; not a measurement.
{"formula": "CdPdF6", "space_group": "R-3", "property": "effective masses", "method": {"name": "r²SCAN without spin–orbit coupling or phonons, as the bare bands' conductivity masses, averaged over each edge's carriers at 300 K", "program": "The DFT code and BoltzTraP2 26.3.1"}, "notes": ["A carrier's mass is the harmonic mean over directions.", "The distance to the next band is the least at one k-point, among the states within 0.1 eV of the edge.", "Coordinates of k are in the reciprocal axes of the conventional cell.", "The remaining notes are on the crystal's structure and ground state.", "In our tests on compounds of Rh, Ir, Pd, Pt or Au with oxygen or a halogen, the gap in r²SCAN was typically 30 to 50% narrower than HSE06's, which may itself be too wide."], "caution": "Some of these results are doubtful; see the notes after them.", "structure": {"cell": {"a": 5.085, "c": 14.476}, "sites": [["Cd", "3a", 0, 0, 0], ["Pd", "3b", 0, 0, 0.5], ["F", "18f", 0.0217, 0.3673, 0.0892]], "relaxed_in": "r²SCAN", "starting_structure": "a calculated one from the Materials Project"}, "values": {"electron_mass_mₑ": 3.7, "electron_masses_by_direction_mₑ": {"in the ab plane": 5.0, "along c": 2.5}, "electron_density_of_states_mass_mₑ": 9.5, "effective_density_of_conduction_states_at_300_K_per_cm3": 7.3e+20, "conduction_bottom_at": "zone-boundary point k = (0, 0.5, 1)", "distance_to_the_next_conduction_band_eV": 0.24, "hole_mass_mₑ": 4.0, "hole_masses_by_direction_mₑ": {"in the ab plane": 4.7, "along c": 3.1}, "hole_density_of_states_mass_mₑ": 8.8, "effective_density_of_valence_states_at_300_K_per_cm3": 6.5e+20, "valence_top_at": "zone-boundary point k = (0, 0.5, 1)", "distance_to_the_next_valence_band_eV": 0.13}, "ground_state": {"method": "r²SCAN", "program": "dft", "energy_above_hull_meV_per_atom": 0, "magnetic_order": "none"}, "notes_on_the_results": {"notes": ["The gap of these bands, 2.37 eV, is well under HSE06's with spin–orbit coupling, 4.07, so their edges may be other states than the real ones, or have other shapes."], "on_the_method": {"known_error": "We have no test on bands as narrow as its electrons' and holes', whose masses depend strongly on the functional, and whose real carriers often hop as small polarons."}}, "run_times": {"this_property": ["r²SCAN single point with band energies, 2 runs (8 atoms, 98 k-points): 7 s (bands at 40 k-points) and 8 s (bands at 78 k-points) on 4 vCPUs (AMD EPYC).", "r²SCAN single point with band energies, 3 runs (8 atoms, 98 k-points): from 6 s to 8 s (both of those: bands at 320 k-points) on 16 vCPUs (AMD EPYC), summing to 21 s.", "BoltzTraP2, band interpolation and Boltzmann transport (8 atoms, 5 bands, 381 irreducible k-points): 8 s on 4 vCPUs (AMD EPYC).", "Together these used 7.1 vCPU-minutes."]}}